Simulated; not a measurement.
{"series": "Sn on B's site in different crystals", "what_changes": "the host, in order of its band gap", "about": "These values are gathered from the members' own records, and the series may have further members that aren't given here. A pair of members is compared in the methods that have both. The methods disagree on it if two put it in opposite orders, each by more than any stated margin, and it's otherwise too close to tell if one is within that margin. Signs are counted likewise. A percentage is null where the mean size is within the margin. Agreement between methods doesn't show that they're right.", "quantities": [{"quantity": "the donor level, at which it stops being positive, in eV below the conduction-band bottom", "methods_and_checks": ["Each member is one guest atom in a supercell at one k-point, corrected for the cell's size, and usually by a larger cell in r²SCAN, which in narrow gaps has four. With VASP its structures were searched for in PBEsol and relaxed in r²SCAN, with rVV10 where that is named. The hybrids HSE06 and DD-RSH-CAM, in our DFT code, start mainly from those and from each other's, and r²SCAN's levels are set against HSE06's band edges, so the three aren't independent. Spin–orbit coupling is left out. Where an element has several sites, members may be on different ones. A value that isn't settled is left out, and the members' own records have further doubts. On 104 measured levels r²SCAN was 14% of the gap off on average, which passed our mark. It missed on 3d metals on a site and in Ge. On 105 measured levels HSE06 was 13% of the gap off on average, which passed our mark. It missed on 3d metals on a site, on interstitials and in Ge. On 98 measured levels DD-RSH-CAM was 16% of the gap off on average, which passed our mark. It missed on 3d metals on a site, on interstitials, in Ge, on single acceptors, on interstitial hydrogen and on 3d metals. The tests of the method as it's run here weren't blind: the calculation, and our rules for which values count, were refined after results on those cases had been seen, though nothing was fitted to them. In earlier blind tests against measurement, all three passed our mark on hydrogen and missed it on single donors, and r²SCAN passed it on 3d metals and missed it on single acceptors. A level in the gap is never negative, so the tally of signs says nothing here."], "members": [{"member": "BAs (F-43m)", "note": "A hydrogen-like model gives it in r²SCAN and HSE06. It isn't settled in DD-RSH-CAM.", "r²SCAN": 0.05, "HSE06": 0.05}, {"member": "BP (F-43m)", "note": "A hydrogen-like model gives it in each method.", "r²SCAN": 0.06, "HSE06": 0.06, "DD-RSH-CAM": 0.06}, {"member": "Al7BN8 (Cm)", "note": "It is (+1/−1) in each method.", "r²SCAN": 1.2, "HSE06": 1.29, "DD-RSH-CAM": 1.5}, {"member": "BN (P6_3/mmc)", "r²SCAN+rVV10": 3.29, "HSE06": 3.06, "DD-RSH-CAM": 3.53}, {"member": "BN (F-43m)", "note": "It isn't settled in r²SCAN and HSE06.", "DD-RSH-CAM": 0.19}], "agreement": {"margin": 0.05, "all methods": {"on_each_member's_sign": {"agree": 3, "disagree": 0, "too_close_to_tell": 1}, "on_each_pair's_order": {"agree": 4, "disagree": 0, "too_close_to_tell": 1}}, "DD-RSH-CAM against HSE06": {"on_each_member's_sign": {"agree": 3, "disagree": 0}, "on_each_pair's_order": {"agree": 3, "disagree": 0}, "mean_difference": 0.227, "mean_absolute_difference_as_percent_of_the_mean_size": 15.4, "mean_absolute_difference_in_changes_between_members_as_percent_of_their_mean_size": 15.7}, "r²SCAN against HSE06": {"on_each_member's_sign": {"agree": 2, "disagree": 0, "too_close_to_tell": 1}, "on_each_pair's_order": {"agree": 2, "disagree": 0, "too_close_to_tell": 1}, "mean_difference": -0.03, "mean_absolute_difference_as_percent_of_the_mean_size": 6.4, "mean_absolute_difference_in_changes_between_members_as_percent_of_their_mean_size": 7.3}}}, {"quantity": "the acceptor level, at which it turns negative, in eV above the valence-band top", "methods_and_checks": ["Each member is one guest atom in a supercell at one k-point, corrected for the cell's size, and usually by a larger cell in r²SCAN, which in narrow gaps has four. With VASP its structures were searched for in PBEsol and relaxed in r²SCAN, with rVV10 where that is named. The hybrids HSE06 and DD-RSH-CAM, in our DFT code, start mainly from those and from each other's, and r²SCAN's levels are set against HSE06's band edges, so the three aren't independent. Spin–orbit coupling is left out. Where an element has several sites, members may be on different ones. A value that isn't settled is left out, and the members' own records have further doubts. On 104 measured levels r²SCAN was 14% of the gap off on average, which passed our mark. It missed on 3d metals on a site and in Ge. On 105 measured levels HSE06 was 13% of the gap off on average, which passed our mark. It missed on 3d metals on a site, on interstitials and in Ge. On 98 measured levels DD-RSH-CAM was 16% of the gap off on average, which passed our mark. It missed on 3d metals on a site, on interstitials, in Ge, on single acceptors, on interstitial hydrogen and on 3d metals. The tests of the method as it's run here weren't blind: the calculation, and our rules for which values count, were refined after results on those cases had been seen, though nothing was fitted to them. In earlier blind tests against measurement, all three passed our mark on hydrogen and missed it on single donors, and r²SCAN passed it on 3d metals and missed it on single acceptors. A level in the gap is never negative, so the tally of signs says nothing here."], "members": [{"member": "BAs (F-43m)", "note": "None is counted, though there may be one, in r²SCAN and HSE06. It isn't settled in DD-RSH-CAM."}, {"member": "BP (F-43m)", "note": "None is counted, though there may be one, in each method."}, {"member": "Al7BN8 (Cm)", "note": "It is (+1/−1) in each method.", "r²SCAN": 3.89, "HSE06": 3.76, "DD-RSH-CAM": 4.39}, {"member": "BN (P6_3/mmc)", "r²SCAN+rVV10": 2.72, "HSE06": 2.81, "DD-RSH-CAM": 3.56}, {"member": "BN (F-43m)", "note": "None is counted, though there may be one, in each method."}], "agreement": {"margin": 0.05, "all methods": {"on_each_member's_sign": {"agree": 2, "disagree": 0}, "on_each_pair's_order": {"agree": 1, "disagree": 0}}, "DD-RSH-CAM against HSE06": {"on_each_member's_sign": {"agree": 2, "disagree": 0}, "on_each_pair's_order": {"agree": 1, "disagree": 0}, "mean_difference": 0.69, "mean_absolute_difference_as_percent_of_the_mean_size": 21.0, "mean_absolute_difference_in_changes_between_members_as_percent_of_their_mean_size": 12.6}}}, {"quantity": "formation energy from the elements at 0 K, with the Fermi level in mid-gap, in eV", "methods_and_checks": ["The guest comes from its element at 0 K, and any atom that it replaces returns to its own, so no compound limits their chemical potentials. The Fermi level is in the middle of HSE06's gap, and each method has its own lowest charge there. The elements have r²SCAN's structures and magnetic orders in each method, but for weak moments and moves worth under 0.05 eV, and any change that r²SCAN found in a larger supercell is added in each. Unless it's noted otherwise, the r²SCAN and rev-vdW-DF2 values are VASP's, shifted by our DFT code's difference from it on single points in r²SCAN. The HSE06 value comes from the same code and supercells as its levels, with no dispersion forces. The rev-vdW-DF2 value comes from single points in VASP on r²SCAN's structures and spins, at each charge within 0.5 eV of the lowest in r²SCAN. HSE06's and rev-vdW-DF2's formation energies haven't been checked against measurements."], "members": [{"member": "BAs (F-43m)", "r²SCAN": 3.78, "HSE06": 3.65, "rev-vdW-DF2": 3.8}, {"member": "BP (F-43m)", "r²SCAN": 4.98, "HSE06": 4.84, "rev-vdW-DF2": 4.93}, {"member": "Al7BN8 (Cm)", "r²SCAN": 1.21, "HSE06": 1.25, "rev-vdW-DF2": 1.61}, {"member": "BN (P6_3/mmc)", "note": "The charge in mid-gap is −1 in r²SCAN+rVV10, 0 in HSE06, −1 in rev-vdW-DF2.", "r²SCAN+rVV10": 7.52, "HSE06": 7.92, "rev-vdW-DF2": 7.25}, {"member": "BN (F-43m)", "note": "The shift of VASP's values is 0.20 eV downwards.", "r²SCAN": 10.94, "HSE06": 10.86, "rev-vdW-DF2": 10.95}], "agreement": {"margin": 0.1, "all methods": {"on_each_member's_sign": {"agree": 5, "disagree": 0}, "on_each_pair's_order": {"agree": 10, "disagree": 0}}, "rev-vdW-DF2 against HSE06": {"on_each_member's_sign": {"agree": 5, "disagree": 0}, "on_each_pair's_order": {"agree": 10, "disagree": 0}, "mean_difference": 0.004, "mean_absolute_difference_as_percent_of_the_mean_size": 4.8, "mean_absolute_difference_in_changes_between_members_as_percent_of_their_mean_size": 9.0}, "r²SCAN against HSE06": {"on_each_member's_sign": {"agree": 4, "disagree": 0}, "on_each_pair's_order": {"agree": 6, "disagree": 0}, "mean_difference": 0.0775, "mean_absolute_difference_as_percent_of_the_mean_size": 1.9, "mean_absolute_difference_in_changes_between_members_as_percent_of_their_mean_size": 2.0}}}]}